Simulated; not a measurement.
{"formula": "FeTe2", "space_group": "Pnnm", "property": "an insulator's quasiparticle gap, with spin–orbit coupling", "method": {"name": "G₀W₀ with spin–orbit coupling, starting from the crystal as relaxed in r²SCAN", "program": "dft", "run_in": "G₀W₀ with spin–orbit coupling", "as_run": ["G₀W₀ from r²SCAN, by the DFT code, on the structure that r²SCAN relaxed in the DFT code, with the screening's full dependence on frequency and without phonons. Each band edge is then moved as spin–orbit coupling moves it in r²SCAN."], "by_quantity": ["band gap, least direct gap: G₀W₀ from r²SCAN, plus r²SCAN's shift by spin–orbit coupling"], "in_general": "One step of many-body perturbation theory corrects the band edges, usually r²SCAN's. With elements beyond Ni, each then moves as spin–orbit coupling moves it in r²SCAN. Excitons and phonons are left out. On 23 heavy-atom crystals it missed measured gaps by 0.2 eV on average and 0.9 at worst, mostly too wide. Beyond those, CsF's was 0.8 too narrow. Those tests extrapolated the basis, where this calculation takes the DFT code's correction for it, and their errors needn't hold where compact d or f levels form a band edge. The DFT code calculates the quasiparticle levels, and r²SCAN's with and without the coupling. Our own scripts extrapolate the first in k-points, apply the DFT code's correction for the incomplete basis, interpolate them onto the crystal's denser bands, and add the coupling's effect.", "caveats": ["No parameter was fitted to measurement, but r²SCAN is G₀W₀'s usual start here because it came nearest to measured gaps in tests, which may have included this crystal."]}, "notes": ["G₀W₀ from r²SCAN, by the DFT code, on the structure that r²SCAN relaxed in the DFT code, with the screening's full dependence on frequency and without phonons. Each band edge is then moved as spin–orbit coupling moves it in r²SCAN."], "caution": "Some of these results are doubtful; see the notes after them.", "structure": {"cell": {"a": 5.246, "b": 6.246, "c": 3.88}, "sites": [["Fe", "2a", 0, 0, 0], ["Te", "4g", 0.2241, 0.363, 0]], "relaxed_in": "r²SCAN", "starting_structure": "a calculated one from the Materials Project"}, "values": {"band_gap_by_G₀W₀_plus_r²SCAN's_shift_by_spin–orbit_coupling_in_eV": 0.6, "least_direct_gap_by_G₀W₀_plus_r²SCAN's_shift_by_spin–orbit_coupling_in_eV": 1.16, "excess_of_the_least_direct_gap_over_the_band_gap_by_G₀W₀_plus_r²SCAN's_shift_by_spin–orbit_coupling_in_eV": 0.56}, "notes_on_the_results": {"notes": ["Band gap in G₀W₀, with spin–orbit coupling: 0.60 eV, indirect, from a point near k = (0.31, 0, 0) to the zone-boundary point k = (0, 0.5, 0.5). The least direct gap is 1.16 eV, at a point near k = (0.19, 0, 0). Here k is in the reciprocal axes of the conventional cell. Without the coupling the band gap is 0.63 eV. The steps and the error that follow are of that gap.", "In r²SCAN, G₀W₀'s two edge states lie 0.44 eV apart. With bare exact exchange in place of r²SCAN's exchange and correlation they would lie 7.2 eV apart, so screening takes back 6.6 eV. The quasiparticles' weights Z are 0.75 at the top and 0.67 at the bottom.", "Convergence: 128 k-points, with the screening and the empty bands cut off at 100 eV, give an unconverged 1.18 eV between the final edge states. Extrapolating the mesh, from 64 and 128 points, changes that by 0.00 eV. The DFT code's own correction for the incomplete basis, taken from two further runs on that finer mesh, one without it and one with it and with the program's own choice of bands and screening cutoff, changes those states' separation by −0.54 eV. An edge lies between the mesh's points, where the correction is interpolated. The numerical error is about ±0.26 eV, mostly from the basis. That error's share from the basis isn't measured for this crystal, but is taken as 40% of the correction, and at least 0.25 eV.", "The compact d levels of Fe converge very slowly with the basis in GW, so where they form a band edge, the gap rests on the DFT code's correction for that basis, and may be off by a few tenths of an eV. If the gap lies between d levels of Fe, it is among the least sure in GW, and two starts can differ by over 0.5 eV."], "on_the_method": {"caveats": ["The compact d levels of Fe converge very slowly with the basis in GW, so where they form a band edge, the gap rests on the DFT code's correction for that basis, and may be off by a few tenths of an eV.", "An edge lies between the mesh's points, where the correction is interpolated. The numerical error is about ±0.26 eV, mostly from the basis. That error's share from the basis isn't measured for this crystal, but is taken as 40% of the correction, and at least 0.25 eV."], "uncertainty_of_the_calculation": {"band gap": "0.26 eV"}}}, "run_times": {"this_calculation": ["G₀W₀@r²SCAN quasiparticle energies with their ground state (6 atoms, 64 k-points, 337 bands, 100 eV screening cutoff): 39 s on 4 vCPUs (Intel Xeon).", "G₀W₀@r²SCAN quasiparticle energies with their ground state (6 atoms, 128 k-points, 337 bands, 100 eV screening cutoff): 29 s on 16 vCPUs (AMD EPYC).", "G₀W₀@r²SCAN quasiparticle energies without the basis correction, with their ground state (6 atoms, 128 k-points, 337 bands, 100 eV screening cutoff): 1.9 min on 16 vCPUs (Intel Xeon).", "G₀W₀@r²SCAN quasiparticle energies with the basis correction, with their ground state (6 atoms, 128 k-points, 237 bands, 100 eV screening cutoff): 3.0 min on 16 vCPUs (Intel Xeon).", "r²SCAN single point with band energies, 2 runs (6 atoms, 200 k-points): 7 s (bands at 34 k-points) and 8 s (bands at 3 k-points) on 4 vCPUs (Intel Xeon).", "r²SCAN+SOC single point with band energies (6 atoms, 120 k-points, with a search for the band edges over many further k-points): 7 s on 16 vCPUs (Intel Xeon).", "Together these used 93 vCPU-minutes."]}}